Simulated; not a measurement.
{"formula": "LiAc(SO4)2", "space_group": "P-3m1", "property": "electric field gradients and quadrupole couplings", "method": {"name": "r²SCAN", "program": "dft", "known_error": "In our tests on 74 crystals, 83 quadrupole couplings of various elements lay typically 10% from the measured ones, and within 25% four times in five, though small ones can be far off."}, "notes": ["The gradients are for atoms at rest. Vzz is the tensor's principal value of largest size. A coupling is the size of eQVzz/h, for the isotope's tabulated quadrupole moment Q (Stone, IAEA, INDC(NDS)-0833, 2021). A site's number counts its element's sites in the structure's order.", "We haven't compared a gradient at Ac with measurement, so the known error doesn't cover it.", "The values leave out spin–orbit coupling.", "The remaining notes are on the crystal's structure and ground state.", "The gap in r²SCAN is typically 20 to 30% too narrow, by our tests."], "structure": {"cell": {"a": 5.154, "c": 6.995}, "sites": [["Li", "1a", 0, 0, 0], ["Ac", "1b", 0, 0, 0.5], ["S", "2d", "1/3", "2/3", 0.2621], ["O", "2d", "1/3", "2/3", 0.478], ["O", "6i", 0.1764, 0.8236, 0.1988]], "relaxed_in": "r²SCAN", "starting_structure": "a calculated one from the Alexandria database"}, "values": {"sites": {"Li": {"Vzz_1e21_V_per_m2": 0.064, "asymmetry": 0.0, "Vzz_axis": "along c", "isotope": "7Li", "quadrupole_coupling_size_MHz": 0.061, "highest_NQR_line_MHz": 0.031}, "Ac": {"Vzz_1e21_V_per_m2": -46.5, "asymmetry": 0.0}, "S": {"Vzz_1e21_V_per_m2": 1.5, "asymmetry": 0.0, "isotope": "33S", "quadrupole_coupling_size_MHz": 2.51, "highest_NQR_line_MHz": 1.26}, "O1": {"Vzz_1e21_V_per_m2": 12.8, "asymmetry": 0.0, "isotope": "17O", "quadrupole_coupling_size_MHz": 7.91, "highest_NQR_line_MHz": 2.37}, "O2": {"Vzz_1e21_V_per_m2": 13.0, "asymmetry": 0.19, "isotope": "17O", "quadrupole_coupling_size_MHz": 8.02, "highest_NQR_line_MHz": 2.39}}}, "ground_state": {"method": "r²SCAN", "program": "dft", "energy_above_hull_meV_per_atom": 5, "magnetic_order": "none"}, "run_times": {"this_property": ["r²SCAN single point with electric field gradients (12 atoms, 288 k-points): 17 s on 4 vCPUs (Intel Xeon)."]}}